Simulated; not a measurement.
{"formula": "UCo3B2", "space_group": "P6/mmm", "property": "magnetic ground state among collinear orders", "method": {"name": "r²SCAN", "program": "dft", "known_error": "On compounds of Ce, Yb and the actinides in our tests, it told rightly whether a magnet has a net moment or is an antiferromagnet in 29 of 41, and gave moments to 30 of 43 that have no magnetic order."}, "notes": ["The moments are spins alone, and a site's is that within a sphere whose radius is about 0.4 of its atom's shortest bond.", "The values with spin–orbit coupling rest on a further run, with no atom moved and the spins started along c. All the others leave it out.", "The polarisation is averaged over about 0.1 eV.", "Moments that are too large can reverse the polarisation's sign, as they do in iron.", "A partly filled 5f shell has several states in r²SCAN, and a calculation can end in one that is up to 0.1 eV per atom above the lowest, with another gap and another ranking of the magnetic orders. In our tests, r²SCAN's volumes for metals with moments on uranium ran from 4% too small to 7% too large.", "The moments on uranium are the spins alone, without the orbital moment, which opposes the spin and is usually as large or larger. The real moments on uranium, and their order, may be quite different, and in many such metals they vanish.", "The fillings of the 5f orbitals in these states weren't compared, so some of the difference between them may not be a coupling of the spins.", "In our tests r²SCAN made most magnetic metals' net moments too large, a few by over half. A weak moment can be several times too large, and even a large one may not be real.", "DFT can miss strong correlation in the 5f bands of uranium, so the real states at the Fermi level may be quite different."], "caution": "Some of these results are doubtful; see the notes after them.", "structure": {"cell": {"a": 4.954, "c": 3.005}, "sites": [["U", "1a", 0, 0, 0], ["Co", "3g", 0.5, 0, 0.5], ["B", "2c", "1/3", "2/3", 0]], "relaxed_in": "r²SCAN", "starting_structure": "a measured one from the Crystallography Open Database"}, "values": {"magnetic_order": "ferromagnetic", "kind_of_order_is_decided_in_this_method": true, "net_moment_μB_per_formula_unit": 1.63, "magnetisation_T": 0.3, "site_moments_μB": {"U": 1.69, "Co": -0.12}, "spin_polarisation_at_fermi_level_percent": 17, "with_spin_orbit": {"sizes_of_spin_moments_μB": {"U": 1.51}, "net_spin_moment_μB_per_formula_unit": 1.4}, "without_it_on_the_same_k_points": {"sizes_of_spin_moments_μB": {"U": 1.69}, "net_spin_moment_μB_per_formula_unit": 1.59}, "list_of_orders": [{"order": "parallel spins", "energy_meV_per_magnetic_atom": 0}, {"order": "spins opposed in none of the U–U pairs at 3.00 Å and 1/3 at 4.96 Å", "energy_meV_per_magnetic_atom": 16.4}, {"order": "spins opposed in none of the U–U pairs at 3.00 Å and 2/3 at 4.96 Å", "energy_meV_per_magnetic_atom": 32}, {"order": "spins opposed in half of the U–U pairs at 3.00 Å and none at 4.96 Å", "energy_meV_per_magnetic_atom": 116}, {"order": "spins opposed in all of the U–U pairs at 3.00 Å and 2/3 at 4.96 Å", "energy_meV_per_magnetic_atom": 124}]}, "ground_state": {"method": "r²SCAN", "program": "dft", "energy_above_hull_meV_per_atom": 0}, "notes_on_the_results": {"notes": ["By their coarse meshes of k-points, the list's energies can be several meV off.", "This is the lowest state found from eight collinear starts. The list's distances and energies, per U, are from rougher runs with fewer k-points, on the structure relaxed from parallel spins. With the two compared states relaxed and with the full k-points, the best other state of short period lies 32 meV per U higher. An order that turns over less often, as with two layers up and two down, lies closer to parallel spins, at +17.3 meV per U with the full k-points, but isn't counted as the best other state. The list leaves out further states, from +132 up.", "Spin–orbit coupling takes the ground state's density of states at the Fermi level from 0.40 to 0.65 per eV per atom. So large a change may come from a sharp peak, and is then unreliable."]}}